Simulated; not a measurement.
{"formula": "NaIrIn5", "space_group": "P4/mmm", "property": "optical response and colour of a metal", "method": {"name": "r²SCAN", "program": "dft", "known_error": "In our tests on 21 metals, its reflectance near 633 nm missed the measured one by 4 percentage points in the median, but by 19 to 28 in copper, TiN and AuAl₂, and in an earlier test by 38 in VN."}, "notes": ["The spectrum is that of independent particles, without local fields or spin–orbit coupling. The free electrons' damping isn't calculated, but taken as 0.1 eV. The transitions between bands are smeared by 0.1 eV, and their lifetimes, which would smooth peaks and dips, are left out.", "A reflectance is a flat surface's at normal incidence, and the colour is that of its mirror reflection in daylight. They and ε are means over polarisations. The film is free-standing and has that mean ε, and the sunlight is AM1.5G. The sphere is far smaller than the wavelength, and a value for a range is a mean over photon energy.", "The lowest plasmon is taken as the first energy at which ε₁ rises through zero with an ε₂ under 2, or under 5 if that zero is sharp. The strongest peak of energy loss can lie far higher. Over 8 eV ε₁ often grazes zero, so the plasmon can be many eV wide, and another zero could have counted. Its energy hasn't been tested against measurement."], "values": {"unscreened_plasma_energy_of_free_electrons_eV": 5.44, "polarisation_of_plasmon_and_onset": "none, as they are those of the mean ε", "lowest_plasmon_eV": 12.03, "interband_onset_eV": null, "reflectance_percent": {"450 nm": 64, "550 nm": 66, "633 nm": 66, "650 nm": 66}, "permittivity_at_633_nm": {"ε1": -10, "ε2": 25}, "interband_ε2": {"0.5 eV": 48, "0.75 eV": 32, "1 eV": 42, "1.25 eV": 37, "1.5 eV": 33, "2 eV": 24, "3 eV": 12, "5 eV": 4.4}, "plasmonic_quality_−ε1/ε2_at_633_nm": 0.41, "colour_CIELAB": {"L*": 85, "a*": 0, "b*": 1, "C*": 1}, "sunlight_absorbed_by_an_opaque_piece_percent": 32, "daylight_through_a_10_nm_film_percent": 18, "width_of_hyperbolic_range_eV": 0.0, "absorption_of_a_small_sphere_in_water_um2_per_um3": {"400 to 700 nm": 13, "700 to 1350 nm": 3.9}, "mean_interband_ε2_from_800_to_2500_nm": 37}, "structure": {"cell": {"a": 4.65, "c": 7.445}, "sites": [["Na", "1a", 0, 0, 0], ["Ir", "1b", 0, 0, 0.5], ["In", "1c", 0.5, 0.5, 0], ["In", "4i", 0, 0.5, 0.2986]], "relaxed_in": "r²SCAN", "starting_structure": "a calculated one from the Alexandria database"}, "ground_state": {"method": "r²SCAN", "program": "dft", "energy_above_hull_meV_per_atom": 27, "magnetic_order": "none"}, "notes_on_the_results": {"notes": ["The free electrons' plasma energy is 5.44 eV (5.5 across c and 5.4 along c). With the transitions between bands, the lowest plasmon lies at 12.03 eV, where the mean ε₁ rises through zero and ε₂, with the free electrons' part, is 0.42.", "Up to 8 eV, the mean ε₂ of the transitions between bands has a local peak of 44 at 1.1 eV. It is already over 1 at 0.3 eV, the lowest energy that is looked at, so no onset is given. A clear window, in which it stays under 1 just above the plasmon, is looked for only where the plasmon lies under 5 eV.", "The absorption of a small sphere of it in water has no strong, clear peak between 0.5 and 5 eV, but rises to 125 μm² per μm³ by 5 eV. The sphere's plasmon needs ε₁ near −3.5 and a small ε₂."]}, "run_times": {"this_property": ["r²SCAN single point with independent-particle optics (7 atoms, 384 k-points, 192-point k-mesh for the optics, 99 bands, k·p interpolation between the k-points): 71 s on 4 vCPUs (Intel Xeon)."]}}